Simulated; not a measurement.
{"formula": "Ba2Pd5Cu5", "space_group": "Pmmm", "property": "plasma frequency and Fermi velocity", "method": {"name": "r²SCAN", "program": "The DFT code and BoltzTraP2 26.3.1", "known_error": "In our tests on 28 metals, its plasma frequencies missed the measured ones by 13% in the median and were mostly too high, most of all in the magnets Fe and FeSn, at 1.7 and 2.6 times the measured."}, "notes": ["BoltzTraP2 interpolated the bands from 416 irreducible k-points. The sums over the Fermi surface are at 300 K, without spin–orbit coupling. The plasma frequency is Drude's, unscreened. All electrons are taken to have one mean free path λ, which isn't calculated. Correlations that make electrons heavier are left out."], "values": {"plasma_frequency_eV": 4.16, "rms_fermi_velocity_1e5_m_per_s": 6.65, "resistivity_times_mean_free_path_1e-16_ohm_m2": 19.6, "lowest_plasma_frequency_eV": 3.96, "highest_plasma_frequency_eV": 4.3, "resistivity_times_mean_free_path_along_best_axis_1e-16_ohm_m2": 18.2, "resistivity_times_mean_free_path_along_worst_axis_1e-16_ohm_m2": 20.4}, "structure": {"cell": {"a": 4.242, "b": 5.306, "c": 9.534}, "sites": [["Ba", "1a", 0, 0, 0], ["Ba", "1g", 0, 0.5, 0.5], ["Pd", "1d", 0.5, 0, 0.5], ["Pd", "2q", 0, 0, 0.3162], ["Pd", "2r", 0, 0.5, 0.165], ["Cu", "1f", 0.5, 0.5, 0], ["Cu", "4v", 0.5, 0.2525, 0.2462]], "relaxed_in": "r²SCAN", "starting_structure": "a calculated one from the Alexandria database"}, "ground_state": {"method": "r²SCAN", "program": "dft", "energy_above_hull_meV_per_atom": 73, "magnetic_order": "none"}, "notes_on_the_results": {"notes": ["The plasma frequency is 4.30 eV along b, 4.21 along a and 3.96 along c, with a root mean square of 4.16. On their own k-mesh, these sums have 0.27 states per eV and atom at the Fermi level.", "The resistivity times λ is 18.2 × 10⁻¹⁶ Ω m² along b, 20.3 along a and 20.4 along c, with a harmonic mean of 19.6."]}, "run_times": {"this_property": ["r²SCAN single point with band energies, 5 runs (12 atoms, 210 k-points): from 11 s (bands at 72 k-points) to 60 s (bands at 320 k-points) on 16 vCPUs (Intel Xeon), summing to 2.8 min.", "BoltzTraP2, band interpolation and Boltzmann transport, 3 runs (12 atoms): from 4 s (5 bands, 72 irreducible k-points) to 6 s (6 bands, 416 irreducible k-points) on 4 vCPUs (Intel Xeon), summing to 16 s.", "Together these used 46 vCPU-minutes."]}}